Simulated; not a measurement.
{"formula": "CaRu2O6", "space_group": "P-31m", "property": "effective masses", "method": {"name": "r²SCAN without spin–orbit coupling or phonons, as the bare bands' conductivity masses, averaged over each edge's carriers at 300 K", "program": "The DFT code and BoltzTraP2 26.3.1", "known_error": "We have no test on magnets or on bands as narrow as its electrons', whose masses depend strongly on the functional, and whose real carriers often hop as small polarons."}, "notes": ["A carrier's mass is the harmonic mean over directions.", "The distance to the next band is the least at one k-point, among the states within 0.1 eV of the edge.", "The moments are held in their order, which a real crystal may have lost at 300 K. Another order, even of nearly the same energy, can halve or double a heavy mass.", "The remaining notes are on the crystal's structure and ground state.", "r²SCAN can choose the wrong magnetic order, or give one to a crystal that really has none."], "caution": "Some of these results are doubtful; see the notes after them.", "values": {"electron_mass_mₑ": 4.4, "electron_masses_by_direction_mₑ": {"in the ab plane": 8.0, "along c": 2.3}, "electron_density_of_states_mass_mₑ": 4.5, "effective_density_of_conduction_states_at_300_K_per_cm3": 2.4e+20, "distance_to_the_next_conduction_band_of_its_spin_eV": 0.12, "hole_mass_mₑ": 1.9, "hole_masses_by_direction_mₑ": {"in the ab plane": 1.6, "along c": 3.3}, "hole_density_of_states_mass_mₑ": 4.5, "effective_density_of_valence_states_at_300_K_per_cm3": 2.4e+20, "distance_to_the_next_valence_band_of_its_spin_eV": 0.0}, "structure": {"cell": {"a": 5.176, "c": 4.905}, "sites": [["Ca", "1a", 0, 0, 0], ["Ru", "2d", "1/3", "2/3", 0.5], ["O", "6k", 0.3714, 0, 0.2868]], "relaxed_in": "r²SCAN", "starting_structure": "a calculated one from the Alexandria database"}, "ground_state": {"method": "r²SCAN", "program": "dft", "energy_above_hull_meV_per_atom": 0, "magnetic_order": "antiferromagnetic"}, "notes_on_the_results": {"notes": ["Two bands of one spin meet at the valence top.", "The gap of these bands, 1.10 eV, is well under HSE06's, 2.36, so their edges may be other states than the real ones, or have other shapes.", "The magnetic cell is twice as large as the crystal's primitive cell. That folds the bands, so the next band can be the same one, brought from another wavevector.", "The remaining notes are on the crystal's structure and ground state.", "Without a U, the gap in r²SCAN of a compound with moments on an open d shell can be several times too narrow.", "The ground state leaves out spin–orbit coupling, which is strong on Ru, and can change or remove the moments, and with them the order and any gap."]}, "run_times": {"this_property": ["r²SCAN single point with band energies, 6 runs (18 atoms, 196 k-points, spin-polarised): from 6 s (bands at 1 k-point) to 62 s (bands at 320 k-points) on 16 vCPUs, summing to 2.9 min.", "BoltzTraP2, band interpolation and Boltzmann transport (18 atoms, 20 bands, 216 irreducible k-points): 10 s on 4 vCPUs (AMD EPYC).", "Together these used 47 vCPU-minutes."]}}